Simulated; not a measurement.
{"formula": "KPbCr2F9", "space_group": "Pnma", "property": "band gap and magnetic moments under pressure", "method": {"name": "r²SCAN+U (U = 1 eV on Cr), from cells of slightly less and more volume with the shape and atoms relaxed, at 0 K", "program": "dft", "known_error": "In our tests of r²SCAN on nine mostly stiff crystals without moments, the gap's dE/d ln V was on average 1.0 eV from the measured one and its dE/dP 7 meV per GPa, though a soft crystal's error per GPa can be many times that, and those tests say nothing of a magnet's slopes."}, "notes": ["The slopes leave out spin–orbit coupling, which can change them.", "The remaining notes are on the crystal's structure and ground state.", "In our tests on five chlorides and bromides, the gap in r²SCAN with a U was up to 1.5 eV too narrow. We have tested no fluoride, whose gap may be several eV too narrow.", "r²SCAN+U can choose the wrong magnetic order, or give one to a crystal that really has none."], "caution": "Some of these results are doubtful; see the notes after them.", "structure": {"cell": {"a": 9.811, "b": 5.403, "c": 13.956}, "sites": [["K", "4c", 0.2324, 0.25, 0.2026], ["Pb", "4c", 0.4449, 0.25, 0.8902], ["Cr", "4c", 0.0667, 0.25, 0.843], ["Cr", "4c", 0.268, 0.25, 0.4934], ["F", "4c", 0.1486, 0.25, 0.3881], ["F", "4c", 0.2437, 0.25, 0.7899], ["F", "4c", 0.3833, 0.25, 0.606], ["F", "8d", 0.0148, 0.0121, 0.751], ["F", "8d", 0.1207, 0.0018, 0.935], ["F", "8d", 0.1548, 0.0083, 0.5517]], "relaxed_in": "r²SCAN+U (U = 1 eV on Cr)", "starting_structure": "a measured one from the Crystallography Open Database"}, "values": {"gap_slope_with_pressure_meV_per_GPa": 10.3, "gap_slope_with_log_volume_eV": -0.53, "least_direct_gap_slope_with_log_volume_eV": -0.54, "log_moment_slope_with_log_volume": 0.04, "hydrostatic_bulk_modulus_GPa": 51.7}, "ground_state": {"method": "r²SCAN+U", "program": "dft", "energy_above_hull_meV_per_atom": 0, "band_gap_eV": 3.84, "band_gap_with_spin_orbit_eV": 3.79, "magnetic_order": "ferrimagnetic"}, "notes_on_the_results": {"notes": ["With 2% less and more volume (steps of 0.02 in ln V), and the shape and atoms relaxed, in the same magnetic order, the pressure changes by +1.09 and −0.98 GPa, which is a bulk modulus of 51.7 GPa. Each 1% of volume changes a by 0.27%, b by 0.46% and c by 0.27%.", "The r²SCAN+U gap changes by +10 meV when squeezed and by −12 meV when stretched, so dE/d ln V is −0.53 eV and dE/dP is 10.3 meV per GPa.", "The least direct gap changes by +10 meV when squeezed and by −12 meV when stretched, so its dE/d ln V is −0.54 eV and its dE/dP is 10.5 meV per GPa.", "The integral of the spin density's size, which is 0.47 μB per atom, changes by −0.07% when squeezed and by +0.07% when stretched, so d ln m/d ln V is 0.04.", "Its elastic constants didn't settle whether the structure is mechanically stable, and these results are for it with its symmetry kept.", "A slope of under 1 eV in the volume is within the method's error, so even its sign is unsure.", "The remaining notes are on the crystal's structure and ground state.", "Its opposed Cr moments are equal, as in an antiferromagnet, and it counts as ferrimagnetic only because no symmetry relates their sites."]}, "run_times": {"this_property": ["r²SCAN+U relaxation in a fixed cell, 6 runs (52 atoms, 60 k-points, spin-polarised): from 39 s (3 steps) to 4.2 min (6 steps) on 16 vCPUs, summing to 18 min.", "r²SCAN+U single point with band energies, 3 runs (52 atoms, 60 k-points, spin-polarised): from 98 s to 1.9 min (both of those: bands at 34 k-points) on 16 vCPUs (Intel Xeon), summing to 5.2 min.", "Together these used 6.1 vCPU-hours."]}}